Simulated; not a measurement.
{"formula": "TaNi2Zn", "space_group": "Fm-3m", "property": "orbital make-up of the electronic states", "method": {"name": "r²SCAN, with Löwdin's projections of the states", "program": "our DFT code", "known_error": "In our tests on 61 crystals, our DFT code and VASP agreed within 0.05 eV on a centre and 1 point on a share nine times in ten, but another choice of orbitals often changes a share by 10 to 60% of itself, and typically moves a centre by 0.1 eV, or by 0.3 for an early metal's d and 0.7 for a metal's p."}, "notes": ["Our DFT code projects the states on free atoms' orbitals, made orthogonal by Löwdin's method, and our own script averages over energy, so counts and shares are approximate.", "A shell's centre is the mean energy of the middle 80% of its filled states, over all its element's atoms, and its marks are the means around their 10% and 90% points. Its count includes its share of the bonds, so a formally empty shell has one too.", "In our tests against measurement (in arXiv:1505.05245 and arXiv:2007.11150), r²SCAN put the d states of Zn and Cd 1.6 to 3.2 eV too high.", "Energies are from the Fermi level, and states are counted down to −12 eV, or −17 for Ta 5d and Zn 3d. A shell may have gaps between its marks, so its centre is a mean and needn't be a level. Weight in a distant band can pull a mark far out, and the centre too.", "Densities of states are of both spins, and are converged to about 5%, except beside narrow peaks and in dips. Those at the Fermi level are averaged over about 0.1 eV, so beside a steep edge they take in its tail.", "The rest of the states lies in shells that aren't named, such as most elements' outer s, or in no orbital, as between the atoms. Most metals' empty p shells aren't projected on, so their neighbours' counts and shares take in part of that weight.", "These states are calculated without spin–orbit coupling, which would split Ta 5d."], "structure": {"cell": {"a": 5.899}, "sites": [["Ta", "4a", 0, 0, 0], ["Ni", "8c", 0.25, 0.25, 0.25], ["Zn", "4b", 0.5, 0.5, 0.5]], "relaxed_in": "r²SCAN", "starting_structure": "a calculated one from the Open Quantum Materials Database"}, "values": {"filled_shells": {"Ta 5d": {"electrons_per_atom": 4.3, "centre_eV": -3.09, "lower_mark_eV": -5.9, "upper_mark_eV": -0.6}, "Ni 3d": {"electrons_per_atom": 8.8, "centre_eV": -2.39, "lower_mark_eV": -3.8, "upper_mark_eV": -1.0}, "Zn 3d": {"electrons_per_atom": 9.9, "centre_eV": -7.4, "lower_mark_eV": -7.6, "upper_mark_eV": -6.8}}, "states_at_the_fermi_level_per_eV_per_atom": 0.81, "mean_states_per_eV_per_atom_in_ranges_from_the_fermi_level": {"−1.5 to 0 eV": 0.62, "−0.3 to 0 eV": 0.74, "0 to 0.3 eV": 0.72, "0 to 1.5 eV": 0.43}, "shares_at_the_fermi_level_percent": {"Ni 3d": 49, "Ta 5d": 38, "the rest": 12}, "states_at_the_fermi_level_per_eV_per_atom_of_its_element": {"Ta 5d": 1.22, "Ni 3d": 0.81, "Zn 3d": 0.014}}, "ground_state": {"method": "r²SCAN", "program": "our DFT code", "energy_above_hull_meV_per_atom": 24, "magnetic_order": "none"}, "notes_on_the_results": {"notes": ["Within 1.5 eV of the Fermi level the density of states, per eV and atom and averaged over about 0.1 eV, is highest (1.19) at −0.60 eV. It stays above half of that from −0.83 to +0.23 eV. Within 1.5 eV of the Fermi level it is lowest (0.15) at −1.10 eV."]}, "run_times": {"this_property": ["Our DFT code, r²SCAN single point with density of states (4 atoms, 10×10×10 k-mesh, 19×19×19 k-mesh for the density of states): 10 s on 4 vCPUs (AMD EPYC)."]}}